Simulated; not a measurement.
{"material": "amorphous SiO₂/largely crystalline HfO₂ with an oxide layer of 75% B and 25% Ba", "family": "dipole layers between amorphous silica and largely crystalline hafnia", "design": {"dopant": "B", "codopant": "Ba", "share": 25}, "added_cations_1e14_per_cm2": {"B": 5.44, "Ba": 1.81}, "method": "Learned potentials made this structure. NEP89 quenched the two films, and PET-MAD relaxed them, and then, with every mass set to 25 u, melted the middle of the stack at 5000 K, held it at 3200 K for 4.5 ps, cooled it to 1400 K in 9 ps and then to 100 K, and relaxed it. r²SCAN at 500 eV (PAW, Γ point, dipole correction) then relaxed it for up to 12 steps, towards 0.12 eV/Å. Atoms tagged 0 stayed where the potentials put them, and those tagged 2 moved as one body. The undoped stacks' and crystalline oxides' values were calculated beforehand in the DFT code, with the same PAW files. A threshold shift is the vacuum step of a blank, which is the same stack with a layer of HfO₂, less this stack's.", "check_against_measurements": "This method missed its check: for six elements, differences between mean shifts were 0.32 V off, where 0.25 was allowed and predicting no change gives 0.44. That supports a large change's direction, and not its size. The other quantities are unchecked. No measured shift was compared for B. No measured shift was compared for Ba.", "limits": "There is no silicon channel, gate metal or fixed charge, and the layer was put at the interface by hand. The potentials have no explicit long-range electrostatics. PET-MAD's energies favour large dipoles more than r²SCAN's do, so it probably exaggerates differences between layers. The slab's free faces can set its gap. The melt's height is fixed by an assumed volume for each oxide, which the added thickness mostly repeats.", "note": "This is one small glass. Its step scatters from glass to glass by 0.6 to 1.2 V, depending on the layer, so only the mean of many is a prediction. A state's shares are as the DFT code divides it among the atoms, and another division would give other shares.", "zero_of_the_shifts": "The blank only adds HfO₂ to HfO₂, which should shift nothing, yet its vacuum step lies 0.26 ± 0.05 V from that of the stack with no layer, for an unknown cause. So the zero of these shifts is unsure by about that much, and those from the blank were mostly more negative than the measured ones.", "threshold_shift_of_all_cells_V": {"mean": -0.662, "standard_error": 0.083, "cells": 128, "mean_from_the_stack_with_no_layer": -0.397}, "r2SCAN": {"vacuum_step_hafnia_less_silica_eV": -1.119, "slab_gap_eV": 3.899, "highest_filled_state_shares": {"O": 0.91, "Si": 0.0, "Hf": 0.01, "B": 0.04, "Ba": 0.03}, "lowest_empty_state_shares": {"O": 0.39, "Si": 0.0, "Hf": 0.61, "B": 0.0, "Ba": 0.0}, "threshold_shift_V": -0.739, "largest_force_left_eV_per_angstrom": 0.316, "dopants": {"B": {"effective_coordination_number": 2.56, "oxygen_bond_angstrom": 1.333, "share_of_its_oxygens_on_Si": 0.0, "share_of_its_oxygens_on_Hf": 0.8}, "Ba": {"effective_coordination_number": 5.82, "oxygen_bond_angstrom": 2.748, "share_of_its_oxygens_on_Si": 0.08, "share_of_its_oxygens_on_Hf": 0.69}}, "Si_O_Si_bridges": 48, "oxygens_on_one_Si": 0, "O_O_bonds": 0}, "structure_from_the_learned_potentials": {"cell_angstrom": [10.5, 10.5, 29.0], "elements": "O O Si O Si O O O O O Si Si O O O O O O O Si O O Si O O O O O Si O O O O Si O Si O Si O O Si O O O Si O O O Si O Si Si Si Si Si O O O O O O O O O Si Si Si Si O Si O Si Hf O O O Hf Hf O O O O O O Hf Hf O O O O O O O O O O O O O O O Hf Hf O O Hf Hf O O Hf Hf O O O Hf O O Hf Hf Hf O Hf O O O O O Hf O O Hf Hf O Hf O O O O Hf Hf O O Hf Hf O B O O B O O Ba Ba B O O B B O O O O B", "tags": "0001001101111000001110110011010100000101011001001011111111001111100000001122122121212221211112212222221121111222212211221121211222112111121211121111111111111111111", "positions_angstrom": [[3.497, 2.172, 6.259], [4.709, 10.22, 8.586], [0.591, 2.062, 8.621], [7.427, 2.56, 9.394], [2.102, 1.363, 6.269], [1.678, 7.81, 5.161], [0.648, 2.054, 10.236], [5.714, 0.607, 10.723], [9.574, 1.588, 8.277], [8.577, 0.41, 10.458], [7.014, 4.082, 9.745], [9.638, 5.148, 11.29], [5.8, 4.22, 10.797], [1.025, 2.388, 5.604], [9.637, 4.157, 6.352], [4.038, 8.484, 5.813], [7.383, 0.137, 8.228], [5.687, 0.768, 6.419], [5.038, 7.869, 10.492], [4.535, 4.952, 11.476], [10.444, 5.929, 10.105], [10.448, 8.305, 8.894], [4.632, 1.026, 9.581], [8.279, 4.683, 10.547], [1.365, 6.654, 7.542], [8.922, 6.267, 7.973], [8.4, 7.599, 10.255], [2.361, 7.86, 9.814], [2.509, 8.99, 5.919], [6.21, 8.857, 15.694], [2.26, 10.498, 5.394], [3.39, 1.567, 10.489], [4.19, 7.248, 8.19], [8.236, 1.189, 9.096], [9.948, 6.637, 5.626], [6.011, 10.142, 7.56], [7.526, 5.428, 5.932], [3.812, 7.142, 9.719], [5.747, 3.474, 6.334], [9.093, 9.148, 12.333], [4.978, 2.168, 6.873], [9.32, 6.354, 12.377], [10.389, 3.871, 11.954], [4.911, 2.234, 8.517], [9.001, 5.64, 6.481], [7.014, 7.556, 12.458], [5.216, 6.1, 6.294], [1.629, 1.094, 7.818], [0.387, 2.313, 11.817], [0.963, 3.523, 7.981], [5.469, 7.744, 12.037], [9.537, 7.01, 9.254], [5.616, 0.247, 12.316], [3.368, 2.16, 12.025], [8.515, 7.695, 11.877], [3.666, 5.635, 10.284], [4.868, 6.253, 12.482], [1.825, 2.006, 12.552], [6.573, 4.87, 8.387], [2.074, 9.091, 7.472], [8.956, 3.274, 14.72], [5.092, 9.218, 12.636], [9.807, 1.282, 12.498], [4.45, 1.264, 12.885], [8.65, 0.206, 12.049], [6.244, 4.941, 6.78], [4.938, 7.596, 6.822], [1.471, 7.997, 8.467], [6.199, 8.6, 7.094], [1.042, 6.544, 5.943], [1.518, 5.007, 5.659], [0.704, 3.779, 6.379], [9.976, 9.059, 19.503], [4.308, 2.694, 19.488], [6.337, 6.505, 22.024], [9.837, 3.982, 21.834], [6.141, 3.823, 19.534], [8.086, 5.39, 22.316], [8.082, 9.269, 23.77], [8.069, 7.947, 19.854], [6.336, 3.981, 21.832], [8.063, 4.774, 19.982], [2.836, 6.504, 22.025], [10.288, 2.134, 16.962], [4.586, 5.391, 22.316], [1.085, 0.142, 22.302], [8.089, 6.83, 23.836], [1.24, 2.651, 19.811], [9.835, 1.262, 22.016], [4.536, 8.131, 19.592], [9.791, 7.416, 18.227], [2.629, 6.482, 14.279], [4.715, 5.106, 20.197], [4.584, 9.27, 23.773], [4.586, 6.829, 23.839], [0.861, 5.199, 20.204], [6.333, 9.233, 21.82], [4.584, 4.016, 23.785], [9.836, 6.507, 22.014], [4.584, 1.574, 23.83], [9.836, 9.236, 21.818], [6.337, 7.98, 23.406], [4.633, 6.491, 18.468], [4.717, 0.025, 20.166], [2.836, 9.231, 21.82], [8.196, 6.156, 18.279], [10.081, 3.595, 19.858], [3.103, 0.103, 18.08], [8.115, 10.499, 20.069], [1.085, 5.39, 22.315], [9.836, 7.978, 23.401], [1.087, 4.016, 23.787], [1.085, 1.574, 23.832], [1.285, 3.661, 15.134], [2.836, 7.979, 23.407], [2.835, 1.257, 22.014], [9.949, 4.719, 18.203], [4.83, 1.141, 18.262], [9.836, 2.723, 23.414], [6.336, 2.723, 23.412], [4.177, 1.736, 16.353], [2.686, 4.956, 15.807], [8.084, 4.016, 23.788], [6.787, 1.844, 19.452], [2.834, 3.98, 21.831], [2.83, 6.055, 19.125], [1.382, 8.168, 19.097], [4.584, 0.141, 22.3], [1.081, 6.829, 23.836], [6.335, 1.257, 22.018], [10.145, 4.171, 16.173], [2.751, 3.975, 19.624], [8.085, 1.574, 23.834], [2.803, 9.494, 19.67], [1.028, 10.332, 20.253], [6.278, 5.311, 18.191], [0.865, 5.913, 16.363], [1.084, 9.269, 23.772], [1.007, 6.266, 18.325], [8.086, 0.144, 22.301], [6.914, 4.187, 13.582], [9.072, 1.893, 18.957], [6.377, 9.007, 19.697], [2.836, 2.723, 23.41], [3.7, 3.751, 12.168], [4.856, 2.937, 16.395], [6.494, 7.751, 17.822], [6.201, 10.057, 17.876], [9.847, 1.257, 17.872], [5.806, 2.905, 17.413], [4.502, 3.996, 15.618], [1.867, 0.894, 15.659], [6.167, 6.249, 15.162], [7.913, 3.705, 14.135], [8.448, 5.518, 16.403], [3.893, 6.473, 16.682], [7.953, 1.229, 19.482], [6.301, 8.918, 16.971], [2.044, 8.915, 14.605], [7.184, 0.446, 12.767], [9.959, 10.416, 17.956], [2.328, 4.128, 17.662], [2.32, 7.707, 14.466]]}, "structure_after_r2SCAN": {"cell_angstrom": [10.5, 10.5, 29.0], "elements": "O O Si O Si O O O O O Si Si O O O O O O O Si O O Si O O O O O Si O O O O Si O Si O Si O O Si O O O Si O O O Si O Si Si Si Si Si O O O O O O O O O Si Si Si Si O Si O Si Hf O O O Hf Hf O O O O O O Hf Hf O O O O O O O O O O O O O O O Hf Hf O O Hf Hf O O Hf Hf O O O Hf O O Hf Hf Hf O Hf O O O O O Hf O O Hf Hf O Hf O O O O Hf Hf O O Hf Hf O B O O B O O Ba Ba B O O B B O O O O B", "tags": "0001001101111000001110110011010100000101011001001011111111001111100000001122122121212221211112212222221121111222212211221121211222112111121211121111111111111111111", "positions_angstrom": [[3.497, 2.172, 6.259], [4.709, 10.22, 8.586], [0.591, 2.062, 8.621], [7.417, 2.553, 9.408], [2.102, 1.363, 6.269], [1.678, 7.81, 5.161], [0.671, 2.047, 10.231], [5.739, 0.58, 10.706], [9.574, 1.588, 8.277], [8.596, 0.399, 10.445], [7.027, 4.086, 9.745], [9.666, 5.132, 11.284], [5.814, 4.272, 10.785], [1.025, 2.388, 5.604], [9.637, 4.157, 6.352], [4.038, 8.484, 5.813], [7.383, 0.137, 8.228], [5.687, 0.768, 6.419], [5.023, 7.864, 10.536], [4.535, 4.963, 11.474], [10.459, 5.92, 10.093], [10.448, 8.305, 8.894], [4.648, 1.025, 9.585], [8.308, 4.663, 10.535], [1.365, 6.654, 7.542], [8.922, 6.267, 7.973], [8.406, 7.581, 10.256], [2.365, 7.867, 9.811], [2.509, 8.99, 5.919], [5.439, 8.092, 15.883], [2.26, 10.498, 5.394], [3.421, 1.566, 10.504], [4.19, 7.248, 8.19], [8.236, 1.189, 9.096], [9.948, 6.637, 5.626], [6.011, 10.142, 7.56], [7.526, 5.428, 5.932], [3.817, 7.15, 9.727], [5.747, 3.474, 6.334], [9.106, 9.127, 12.327], [4.978, 2.168, 6.873], [9.336, 6.332, 12.368], [10.402, 3.85, 11.948], [4.911, 2.234, 8.517], [9.001, 5.64, 6.481], [7.016, 7.524, 12.436], [5.216, 6.1, 6.294], [1.629, 1.094, 7.818], [0.422, 2.299, 11.818], [0.963, 3.523, 7.981], [5.469, 7.74, 12.085], [9.545, 7.003, 9.257], [5.651, 0.245, 12.302], [3.401, 2.16, 12.043], [8.518, 7.668, 11.881], [3.663, 5.641, 10.282], [4.811, 6.259, 12.52], [1.857, 2.019, 12.547], [6.573, 4.87, 8.387], [2.074, 9.091, 7.472], [8.275, 2.706, 14.705], [5.125, 9.23, 12.664], [9.85, 1.245, 12.481], [4.514, 1.282, 12.871], [8.682, 0.187, 12.03], [6.244, 4.941, 6.78], [4.938, 7.596, 6.822], [1.471, 7.997, 8.467], [6.199, 8.6, 7.094], [1.042, 6.544, 5.943], [1.518, 5.007, 5.659], [0.704, 3.779, 6.379], [9.062, 8.283, 19.712], [3.487, 1.831, 19.824], [5.449, 5.666, 22.224], [8.949, 3.143, 22.034], [5.27, 3.012, 19.759], [7.198, 4.551, 22.516], [7.194, 8.43, 23.97], [7.172, 7.14, 20.075], [5.448, 3.142, 22.032], [7.192, 3.968, 20.201], [1.948, 5.666, 22.225], [9.365, 1.359, 17.143], [3.698, 4.552, 22.516], [0.197, -0.697, 22.502], [7.201, 5.991, 24.036], [0.336, 1.859, 19.903], [8.947, 0.423, 22.216], [3.607, 7.286, 19.734], [8.868, 6.688, 18.379], [1.866, 5.524, 14.438], [3.815, 4.304, 20.371], [3.696, 8.431, 23.974], [3.698, 5.99, 24.039], [-0.012, 4.391, 20.408], [5.445, 8.394, 22.02], [3.696, 3.177, 23.985], [8.948, 5.669, 22.214], [3.696, 0.735, 24.03], [8.948, 8.397, 22.018], [5.449, 7.141, 23.606], [3.768, 5.642, 18.618], [3.844, -0.831, 20.368], [1.948, 8.392, 22.02], [7.312, 5.347, 18.431], [9.184, 2.808, 20.054], [2.221, -0.68, 18.3], [7.249, 9.677, 20.252], [0.197, 4.551, 22.515], [8.948, 7.139, 23.601], [0.199, 3.177, 23.987], [0.197, 0.735, 24.032], [0.492, 2.777, 15.378], [1.948, 7.14, 23.607], [1.947, 0.418, 22.214], [9.058, 3.938, 18.401], [3.975, 0.343, 18.485], [8.948, 1.885, 23.614], [5.448, 1.884, 23.612], [3.492, 0.788, 16.482], [1.972, 3.991, 16.038], [7.196, 3.177, 23.988], [5.918, 1.028, 19.69], [1.946, 3.142, 22.031], [1.92, 5.13, 19.118], [0.485, 7.361, 19.369], [3.696, -0.698, 22.5], [0.193, 5.99, 24.036], [5.447, 0.418, 22.218], [9.338, 3.35, 16.359], [1.916, 3.088, 19.764], [7.197, 0.735, 24.034], [1.918, 8.696, 19.885], [0.136, 9.54, 20.45], [5.431, 4.493, 18.395], [0.174, 4.968, 16.695], [0.196, 8.43, 23.972], [0.054, 5.517, 18.603], [7.198, -0.695, 22.501], [6.454, 3.915, 13.489], [8.187, 1.097, 19.158], [5.465, 8.162, 19.9], [1.948, 1.884, 23.61], [3.719, 3.754, 12.163], [4.078, 2.038, 16.548], [5.615, 6.947, 18.006], [5.333, 9.249, 18.088], [8.952, 0.478, 18.072], [4.915, 2.102, 17.672], [3.782, 3.058, 15.685], [1.083, 0.014, 15.992], [5.314, 5.538, 15.279], [7.348, 3.299, 14.078], [7.618, 4.739, 16.566], [3.15, 5.585, 16.791], [7.082, 0.416, 19.691], [5.463, 8.134, 17.168], [1.33, 7.942, 14.976], [7.22, 0.442, 12.75], [9.089, 9.641, 18.144], [1.904, 2.975, 17.785], [1.584, 6.741, 14.723]]}, "run_times": ["melt and quench of 2 cells with the learned potential PET-MAD, 64 runs (163 atoms): 2,264 to 5,945 s each on 4 vCPUs (AMD EPYC, Intel Xeon).", "r²SCAN relaxation, 128 runs (163 atoms): 100 to 1,123 s each on 16 vCPUs (AMD EPYC, Intel Xeon).", "HSE06 single point, 4 runs (163 atoms): 363 to 443 s each on 16 vCPUs (AMD EPYC)."]}